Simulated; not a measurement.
{"formula": "Ca4Bi2O", "space_group": "I4/mmm", "property": "large polarons", "method": {"name": "r²SCAN+rVV10, by Fröhlich's model and Feynman's solution of it, from the band masses, the Born charges and the vibrations at Γ, with the response to a field in r²SCAN", "program": "dft", "known_error": "In our tests on six simple semiconductors and halides, the electrons' coupling lay within 20% of the value that follows from measurements in five (listed by Devreese, arXiv:cond-mat/0004497) and was half of it in CuCl (whose measured phonon we took from memory), and holes, edges of d or f bands and compounds of Pb, Bi or Po weren't tested."}, "notes": ["Spin–orbit coupling is left out. Where an edge is made of the levels of Bi, other than s levels, it can change that carrier's mass severalfold, and the other values change with the mass.", "Masses are in electron masses, at the polar phonons' energy from each band edge, and α is the Fröhlich coupling. The model leaves out short-range forces, which can trap a carrier whatever its α.", "Here k is in the reciprocal vectors of the cell that is given.", "The remaining notes are on the crystal's structure and ground state.", "Without spin–orbit coupling, the gap in r²SCAN+rVV10 of a compound of Pb, Bi or Po can be far wider than the real one, as it is in PbTe and Bi₂Te₃.", "With spin–orbit coupling a gap in r²SCAN+rVV10 is usually too narrow, so it needn't be nearer the real one than the gap without."], "caution": "Some of these results are doubtful; see the notes after them.", "values": {"electron_frohlich_coupling": 0.963, "electron_polaron_binding_meV": 24, "electron_polaron_mass_m_e": 0.28, "hole_frohlich_coupling": 0.997, "hole_polaron_binding_meV": 25, "hole_polaron_mass_m_e": 0.34, "mean_longitudinal_polar_phonon_meV": 25}, "structure": {"cell": {"a": 4.714, "c": 16.432}, "sites": [["Ca", "4c", 0, 0.5, 0], ["Ca", "4e", 0, 0, 0.1632], ["Bi", "4e", 0, 0, 0.3594], ["O", "2a", 0, 0, 0]], "relaxed_in": "r²SCAN+rVV10", "starting_structure": "a calculated one from the Open Quantum Materials Database"}, "ground_state": {"method": "r²SCAN+rVV10", "program": "dft", "energy_above_hull_meV_per_atom": 0, "magnetic_order": "none"}, "notes_on_the_results": {"notes": ["ε∞ is 8.69 and ε₀ is 25.8, and 1/ε∞ − 1/ε₀, as a mean over directions, is 0.0736. The longitudinal polar modes that screen most lie between 13 and 46 meV. One mean stands for them only roughly.", "Electrons, at the zone-boundary point k = (0, 0, 1): the conductivity mass is 0.23, and α uses ⟨√m⟩² = 0.27. Summed over the polar modes, α is 0.96, and with a mean phonon of 25 meV the length √(ħ/2mω) is 24.1 Å. The polaron is bound by 23.9 meV, and its mass is 0.28. With the band's anisotropy, the coupling is taken to add to the polaron's mass as α = 1.08 would in a round band. By direction and band, the masses run from about 0.16 to 0.96 or more, so one mass stands for them only roughly.", "Holes, at Γ: the conductivity mass is 0.28, and α uses ⟨√m⟩² = 0.30, over 3 bands. Summed over the polar modes, α is 1.00, and with a mean phonon of 25 meV the length √(ħ/2mω) is 22.8 Å. The polaron is bound by 24.9 meV, and its mass is 0.34. With the band's anisotropy, the coupling is taken to add to the polaron's mass as α = 1.11 would in a round band. By direction and band, the masses run from about 0.094 to 0.76 or more, so one mass stands for them only roughly.", "With so narrow a calculated gap, ε∞ and a light band's mass can be far off, and the polarons' values with them.", "The remaining notes are on the crystal's structure and ground state.", "The crystal's relaxation began in space group I4mm with 7 atoms in the primitive cell, and ended within 0.03 Å of the higher symmetry of space group I4/mmm."]}, "run_times": {"this_property": ["r²SCAN+rVV10 finite-difference Γ-point phonons with their ground state, 2 runs (7 atoms): 65 s (147 k-points) and 2.3 min (512 k-points) on 16 vCPUs (AMD EPYC).", "r²SCAN DFPT permittivity and Born charges with their ground state (7 atoms, 147 k-points, 1,176-point k-mesh for the density and further k-points of its own for the field's response): 68 s on 16 vCPUs (AMD EPYC).", "r²SCAN+rVV10 single point with band energies, 2 runs (7 atoms, 75 k-points, bands at 49 k-points): 17 to 19 s each on 4 vCPUs (AMD EPYC).", "Together these used 75 vCPU-minutes."]}}